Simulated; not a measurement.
{"formula": "CuHg2AlS4", "space_group": "I-4", "property": "elastic stiffness", "method": {"name": "r²SCAN, from the stresses under strains of about 1% with the atoms relaxed, at 0 K", "program": "dft", "known_error": "In our tests of r²SCAN on semiconductors and insulators without moments, the bulk modulus was typically 6% from the measured one (167 crystals), and the shear modulus 4%, mostly too high (57)."}, "notes": ["The constants are the independent ones, in Voigt's notation, with x along a and y in the plane of a and b.", "The first three moduli are a polycrystal's, as Hill's means of Reuss's and Voigt's bounds, and they give the sound speeds and the Debye temperature. The hydrostatic bulk modulus is a single crystal's, in the limit of zero pressure. The minimum conductivity is Cahill's estimate of what vibrations alone would carry in the same solid fully disordered, at high temperature, and isn't the crystal's.", "An elastically stable crystal can still have unstable vibrations.", "The values leave out spin–orbit coupling.", "The remaining notes are on the crystal's structure and ground state.", "r²SCAN puts Cu's and Ag's filled d levels too high, so such a compound's gap is typically 0.6 to 1.1 eV too narrow, and can close."], "values": {"bulk_modulus_GPa": 71.1, "shear_modulus_GPa": 23.9, "young_modulus_GPa": 64.4, "poisson_ratio": 0.35, "elastically_stable": true, "elastic_constants_GPa": {"C11": 92.6, "C12": 62.8, "C13": 61.0, "C33": 85.8, "C44": 33.5, "C66": 33.9, "C16": -0.7}, "density_g_per_cm3": 5.9, "hydrostatic_bulk_modulus_GPa": 71.0, "bulk_modulus_bounds_GPa": [71.0, 71.2], "shear_modulus_bounds_GPa": [21.8, 25.9], "universal_anisotropy_index": 0.95, "bulk_over_shear_modulus": 2.98, "young_moduli_along_x_y_z_GPa": [41.5, 41.5, 37.9], "linear_compressibilities_along_x_y_z_per_TPa": [4.21, 4.21, 5.67], "longitudinal_sound_speed_km_per_s": 4.18, "transverse_sound_speed_km_per_s": 2.01, "mean_sound_speed_km_per_s": 2.26, "debye_temperature_K": 241, "minimum_lattice_thermal_conductivity_W_per_m_K": 0.58}, "structure": {"cell": {"a": 5.647, "c": 10.941}, "sites": [["Cu", "2a", 0, 0, 0], ["Hg", "2b", 0, 0, 0.5], ["Hg", "2c", 0, 0.5, 0.25], ["Al", "2d", 0, 0.5, 0.75], ["S", "8g", 0.2056, 0.2531, 0.8745]], "relaxed_in": "r²SCAN", "starting_structure": "a calculated one from the Alexandria database"}, "ground_state": {"method": "r²SCAN", "program": "dft", "energy_above_hull_meV_per_atom": 16, "magnetic_order": "none"}, "run_times": {"this_property": ["r²SCAN relaxation in a fixed cell for the elastic constants, 5 runs (8 atoms, 12×12×12 k-mesh): from 30 s (2 steps) to 4.1 min (6 steps) on 16 vCPUs (AMD EPYC), summing to 12 min.", "r²SCAN single point for the elastic constants (8 atoms, 12×12×12 k-mesh): 15 s on 16 vCPUs (AMD EPYC).", "Together these used 3.3 vCPU-hours."]}}